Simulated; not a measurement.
{"formula": "Mo2Cr3C2", "space_group": "C2/m", "property": "phonon-limited electrical resistivity", "method": {"name": "An attempt at harmonic phonons and their coupling to the electrons by linear response in r²SCAN, without spin–orbit coupling, and then at the Boltzmann equation, whose result our own script scales to the converged plasma energy", "program": "dft", "known_error": "In our tests it gave 0.35 to 1.6 times the measured resistivities of 37 compounds, and typically 0.85 times."}, "notes": ["Mo and Cr are ordered here on sites with like surroundings, over which a real sample may mix them at random. The resistivity is the ordered model's. Scattering by disorder is left out, and can far outweigh the phonons', so the disordered alloy's may be many times higher.", "The remaining notes are on the crystal's structure and ground state.", "r²SCAN puts the magnetic metals Cr, Fe and Co too low in energy beside many of their compounds, so one that has been made can seem unstable, most of all where that element is among its competing phases."], "caution": "Some of these results are doubtful; see the notes after them.", "values": {"resistivity_300K_microohm_cm": null}, "structure": {"cell": {"a": 8.468, "b": 2.852, "c": 6.698, "beta": 114.85}, "sites": [["Mo", "4i", 0.3375, 0, 0.2093], ["Cr", "2a", 0, 0, 0], ["Cr", "4i", 0.125, 0, 0.4391], ["C", "4i", 0.3591, 0, 0.7624]], "relaxed_in": "r²SCAN", "starting_structure": "a calculated one from the Alexandria database"}, "ground_state": {"method": "r²SCAN", "program": "dft", "energy_above_hull_meV_per_atom": 139, "magnetic_order": "ferromagnetic", "kind_of_order_is_decided_in_this_method": false}, "notes_on_the_results": {"notes": ["No value is given. The ground state has moments, which a run in PBEsol didn't keep, and this calculation is of the crystal without them.", "The run's numbers follow all the same. They may be far off.", "The DFT code relaxed the crystal again in r²SCAN, where its volume is 0.5% smaller. Linear response gave its harmonic phonons and their coupling to the electrons, on a mesh that stands for a supercell 12 Å wide. The electrons' smearing of 0.4 eV, with which the phonons were calculated, can hide a weak charge-density wave. For the sums over the Fermi surface, the phonons and their coupling were interpolated onto a much denser mesh.", "By the Boltzmann equation, phonons give a perfect crystal 53.2 μΩ cm at 300 K, as the inverse of its mean conductivity. Its principal values are 37.8 at 23° to c, 53.0 along b and 90.7 at 1° to a.", "Carriers, in r²SCAN: a plasma energy of 3.67 eV, 0.70 states per eV per atom at the Fermi level, and a root mean square speed of 0.28 × 10⁶ m/s. The plasma energy is a root mean square over directions. Its principal values are 2.76 at 1° to a, 3.62 along b and 4.43 at 23° to c.", "Scattering: λ = 0.71, and λ_tr = 0.71 with each collision counted by how much it turns the current. Half of λ_tr comes from phonons under 27.6 meV. The lifetime, by Drude's formula, is 6.84 fs.", "In μΩ cm, the resistivity is 1207 λ_tr over the square of the plasma energy in eV, times 0.87 for how fully 300 K excites the phonons, and times 0.95 for the rest: the current favours the states that scatter least, and the bands change within kT of the Fermi level. With only the temperature and the phonons' excitation changed, as in Ziman's formula, it rises by 0.415% per K at 300 K, and falls to 4.85 μΩ cm at 77 K, where that formula errs high. Half of the resistivity at 77 K comes from phonons under 20.0 meV.", "The mean free path, weighted by the current, is 2.32 nm. That is so short that a real crystal's resistivity would begin to saturate, below this value. A square wire 8 nm wide along the best of three directions at right angles would have 45.5 μΩ cm, if its walls scatter every electron diffusely. Wires in other directions may differ: in our two tests on cubic metals, they gave up to 7% more in NiAl, and about twice as much in ReO₃.", "By Drude's formula, the resistivity is scaled from the plasma energy on the Fermi surface's mesh to the converged one. The mean free path isn't scaled, and its change with the mesh isn't given. With an eighth of the points on the mesh for the Fermi surface, the resistivity comes out within 1%, and the wire's differs by under 1%. The full mesh's density of states is within 3% of the converged one. The phonons' own mesh wasn't refined. At q = (0, 0, 0.5), q = (0.5, 0.5, −0.5) and q = (1, 0, −0.5) in the reciprocal axes of the cell that is given, where a distortion would double the primitive cell, the phonons are merely interpolated, so an instability there could be missed.", "The remaining notes are on the crystal's structure and ground state.", "The magnetic order is undecided, since the lowest states are too close to rank with confidence. DFT often gives a metal weak moments that the real one lacks, so this one's may not be real."]}, "run_times": {"this_property": ["r²SCAN single point, 2 runs (7 atoms): 8 s (120 k-points) and 27 s (1,152 k-points) on 4 vCPUs (Intel Xeon).", "r²SCAN relaxation (7 atoms, 525 k-points, 6 steps): 16 s on 16 vCPUs (Intel Xeon).", "r²SCAN DFPT electron–phonon coupling with its ground state, Boltzmann resistivity and Eliashberg equations (7 atoms, 648 k-points, 24-point q-mesh, 12,288-point fine k- and q-mesh): 41 min on 60 vCPUs (Intel Xeon).", "Together these used 41 vCPU-hours."]}}